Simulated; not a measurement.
{"formula": "SbSCl", "space_group": "Pnma", "property": "phonon spectrum", "method": {"name": "harmonic phonons by finite displacements in r²SCAN+rVV10", "program": "Our DFT code for the forces and phonopy 4.13 for the interpolation, with our own scripts for the force constants and sums", "known_error": "In our tests of r²SCAN, 11 of 136 crystals with a measured structure had an imaginary mode, and in 7 crystals whose lowest mode was at 20i to 73i cm⁻¹, VASP's lay within 9 cm⁻¹ of it."}, "notes": ["The force constants are from frozen waves at 8 distinct wavevectors, on a superlattice that is at least 7 Å across.", "The LO–TO splitting is from Born charges and ε∞ found by perturbation theory in our DFT code with r²SCAN.", "The optical frequencies at Γ are without the shift of the longitudinal modes.", "The zone's boundary is listed only where a wave doubles the cell.", "A negative frequency is an imaginary one.", "Wavevectors q are in the reciprocal axes of the conventional cell.", "The values leave out spin–orbit coupling.", "The remaining notes are on the crystal's structure and ground state.", "The gap in r²SCAN+rVV10 is typically 20 to 30% too narrow, by our tests.", "With spin–orbit coupling a gap in r²SCAN+rVV10 is usually too narrow, so it needn't be nearer the real one than the gap without."], "caution": "Some of these results are doubtful; see the notes after them.", "structure": {"cell": {"a": 7.954, "b": 3.877, "c": 9.83}, "sites": [["Sb", "4c", 0.1206, 0.25, 0.1356], ["S", "4c", 0.3284, 0.25, 0.4563], ["Cl", "4c", 0.0195, 0.25, 0.6929]], "relaxed_in": "r²SCAN+rVV10", "starting_structure": "a calculated one from the Open Quantum Materials Database"}, "values": {"has_imaginary_modes": true, "most_imaginary_frequency_cm-1": -23, "most_imaginary_at": "q = (0, 1/2, 0)", "highest_frequency_cm-1": 338, "optical_frequencies_at_gamma_cm-1": [15, 21, 35, 47, 56, 59, 64, 71, 83, 107, 111, 118, 124, 124, 132, 135, 145, 170, 180, 184, 215, 220, 222, 236, 238, 267, 275, 276, 281, 320, 324, 328, 328], "highest_longitudinal_frequency_at_gamma_cm-1": 338, "frequencies_at_zone_boundary_cm-1": {"q = (0, 1/2, 0)": [-23, -23, 28, 28, 74, 74, 79, 79, 88, 88, 95, 95, 111, 111, 112, 112, 149, 149, 151, 151, 159, 159, 175, 175, 237, 237, 243, 243, 247, 247, 255, 255, 321, 321, 322, 322], "q = (0, 1/2, 1/2)": [-20, -20, 30, 30, 73, 73, 82, 82, 88, 88, 92, 92, 112, 112, 113, 113, 147, 147, 151, 151, 158, 158, 176, 176, 240, 240, 246, 246, 247, 247, 250, 250, 319, 319, 323, 323], "q = (1/2, 0, 0)": [11, 11, 41, 41, 41, 41, 47, 47, 61, 61, 67, 67, 109, 109, 123, 123, 129, 129, 138, 138, 184, 184, 202, 202, 218, 218, 237, 237, 271, 271, 281, 281, 321, 321, 334, 334], "q = (1/2, 0, 1/2)": [12, 12, 24, 24, 41, 41, 60, 60, 63, 63, 63, 63, 111, 111, 120, 120, 128, 128, 144, 144, 181, 181, 201, 201, 218, 218, 237, 237, 271, 271, 279, 279, 323, 323, 332, 332], "q = (0, 0, 1/2)": [12, 12, 32, 32, 39, 39, 44, 44, 60, 60, 74, 74, 109, 109, 122, 122, 130, 130, 137, 137, 183, 183, 218, 218, 218, 218, 237, 237, 271, 271, 287, 287, 322, 322, 334, 334], "q = (1/2, 1/2, 0)": [15, 15, 15, 15, 76, 76, 76, 76, 91, 91, 91, 91, 112, 112, 112, 112, 149, 149, 149, 149, 167, 167, 167, 167, 242, 242, 242, 242, 248, 248, 248, 248, 321, 321, 321, 321], "q = (1/2, 1/2, 1/2)": [17, 17, 17, 17, 76, 76, 76, 76, 90, 90, 90, 90, 112, 112, 112, 112, 150, 150, 150, 150, 168, 168, 168, 168, 243, 243, 243, 243, 248, 248, 248, 248, 321, 321, 321, 321]}, "dispersion_cm-1": {"(ζ, 0, 0)": {"ζ = 0": [0, 0, 0, 15, 21, 35, 47, 56, 61, 64, 71, 83, 107, 111, 118, 124, 132, 133, 135, 145, 170, 184, 196, 215, 220, 222, 236, 238, 267, 275, 276, 285, 320, 324, 328, 338], "ζ = 1/4*": [8, 14, 22, 26, 33, 40, 45, 56, 59, 59, 71, 77, 108, 110, 119, 125, 127, 133, 136, 141, 176, 185, 196, 215, 216, 219, 237, 237, 268, 274, 278, 284, 320, 322, 331, 337], "ζ = 1/2": [11, 11, 41, 41, 41, 41, 47, 47, 61, 61, 67, 67, 109, 109, 123, 123, 129, 129, 138, 138, 184, 184, 202, 202, 218, 218, 237, 237, 271, 271, 281, 281, 321, 321, 334, 334]}, "(0, ζ, 0)": {"ζ = 0": [0, 0, 0, 15, 35, 47, 56, 59, 64, 71, 83, 107, 111, 118, 124, 124, 132, 135, 145, 170, 180, 184, 191, 215, 222, 236, 238, 267, 275, 275, 276, 281, 320, 324, 328, 328], "ζ = 1/6*": [-34, 30, 41, 45, 54, 67, 70, 75, 95, 95, 107, 110, 114, 120, 120, 128, 136, 137, 141, 167, 167, 176, 187, 193, 231, 234, 236, 258, 266, 268, 273, 275, 320, 323, 323, 324], "ζ = 1/4*": [-30, 43, 43, 47, 52, 73, 84, 89, 107, 108, 109, 112, 116, 117, 120, 123, 132, 144, 146, 155, 162, 174, 181, 182, 232, 234, 235, 251, 257, 261, 268, 270, 320, 320, 321, 322], "ζ = 1/2": [-23, -23, 28, 28, 74, 74, 79, 79, 88, 88, 95, 95, 111, 111, 112, 112, 149, 149, 151, 151, 159, 159, 175, 175, 237, 237, 243, 243, 247, 247, 255, 255, 321, 321, 322, 322]}, "(0, 0, ζ)": {"ζ = 0": [0, 0, 0, 15, 21, 35, 47, 56, 59, 71, 74, 83, 107, 111, 119, 124, 124, 132, 135, 145, 180, 184, 215, 216, 220, 222, 236, 238, 267, 276, 281, 291, 320, 324, 328, 338], "ζ = 1/4*": [10, 14, 18, 20, 33, 37, 47, 51, 54, 72, 74, 76, 108, 110, 120, 123, 126, 133, 134, 142, 181, 183, 216, 217, 219, 221, 236, 237, 268, 274, 283, 290, 321, 323, 330, 337], "ζ = 1/2": [12, 12, 32, 32, 39, 39, 44, 44, 60, 60, 74, 74, 109, 109, 122, 122, 130, 130, 137, 137, 183, 183, 218, 218, 218, 218, 237, 237, 271, 271, 287, 287, 322, 322, 334, 334]}}, "density_of_states": {"bin_width_cm-1": 20, "percent_of_modes": [2, 5, 6, 7, 7, 13, 7, 8, 7, 3, 1, 8, 8, 5, 1, 2, 9], "percent_imaginary": 2.0}, "mean_frequency_cm-1": null, "zero_point_energy_meV_per_atom": null, "vibrational_entropy_J_per_K_mol_atoms": null, "isochoric_heat_capacity_J_per_K_mol_atoms": null}, "ground_state": {"method": "r²SCAN+rVV10", "program": "our DFT code", "energy_above_hull_meV_per_atom": 0, "magnetic_order": "none"}, "notes_on_the_results": {"notes": ["There are imaginary modes at 2 of the 8 wavevectors that were calculated. The lowest calculated mode is 23i cm⁻¹ at q = (0, 1/2, 0). It has 73% of its kinetic energy on Sb and 26% on Cl. Cl moves furthest. So the crystal would probably distort at 0 K, unless zero-point motion prevents it. Heat can make such a structure stable, which harmonic phonons can't show. The interpolation between the waves goes down to 34i cm⁻¹, which may be its own error.", "The sums over the modes don't count as values, since they need every mode to be real. With every imaginary mode, which is 2.0% of all, taken as a real one of the same size, the sums over the zone give a mean frequency of 161 cm⁻¹, a zero-point energy of 30.0 meV per atom, and at 298 K an entropy of 37.8 and a heat capacity of 23.4 J/(K·mol of atoms). The lowest gap in the spectrum runs from 291 to 319 cm⁻¹.", "The dispersion's lines are in the reciprocal axes of the conventional cell, and run from Γ up to the wave that doubles the primitive cell. A point with * is interpolated, which is least sure for the lowest branches, and can make a real mode imaginary. At ζ = 0 the longitudinal modes have their shift for that direction. On a superlattice under 10 Å across, a low mode with * can be off by half or more, as one was in our test of HfVGe. A mode with * that lies below the lowest calculated one may be the interpolation's own error. Here the interpolation may well make the lowest modes too soft."]}, "run_times": {"this_property": ["Our DFT code, r²SCAN+rVV10 single point (12 atoms, 96 k-points): 29 s on 4 vCPUs (Intel Xeon).", "Our DFT code, r²SCAN+rVV10 single point, 50 runs: from 10 s (12 atoms, 96 k-points) to 49 s (24 atoms, 48 k-points) on 16 vCPUs, summing to 21 min.", "Our DFT code, r²SCAN DFPT permittivity and Born charges with their ground state (12 atoms, 60 k-points, further k-points of its own for the field's response): 21 s on 16 vCPUs (Intel Xeon).", "phonopy, phonon spectrum and thermal properties from given force constants (12 atoms): 2 s on 4 vCPUs (AMD EPYC).", "phonopy, phonon density of states from given force constants (12 atoms): 2 s on 4 vCPUs (AMD EPYC).", "phonopy, phonon dispersion from given force constants (12 atoms): 2 s on 4 vCPUs (AMD EPYC).", "Together these used 5.7 vCPU-hours."]}}